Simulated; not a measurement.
{"formula": "BaLaAgSe2S", "space_group": "Cmcm", "property": "point defect", "of": {"defect": "S vacancy"}, "method": {"name": "HSE06 supercell at one k-point, with the atoms held where r²SCAN+rVV10 left them after a search in PBEsol, and corrected for its size", "program": "VASP 6.6.1, with our DFT code for the band gap and the permittivities, and pydefect 0.10.1 for the correction", "known_error": "Seven anion vacancies' levels were 0.5 eV from measured ones on average."}, "notes": ["Charges from +2 to 0 were calculated, in a supercell of 48 atoms whose images lie 9.6 Å apart. There, at one mean-value k-point, away from Γ, VASP relaxed six defect structures with PBEsol, and then, with r²SCAN+rVV10, the best at each charge that the defect held. A relaxation stops, often at its first step in the second functional, once it is predicted to gain under 4 meV more in the first or 8 meV in the second, and that gain is counted. One that runs out of steps may have up to 50 meV left. The size correction (after Kumagai and Oba) uses a static permittivity of 12.4 to 15.5 by axis.", "The remaining notes are on the crystal's structure and ground state.", "r²SCAN+rVV10 puts Cu's and Ag's filled d levels too high, so such a compound's gap is typically 0.6 to 1.1 eV too narrow, and can close."], "caution": "Some of these results are doubtful; see the notes after them.", "values": {"host_band_gap_eV": 2.31, "stable_charges": [2, 1, 0], "further_charges_may_be_stable": true, "transition_levels": [{"charges": "+2/+1", "above_valence_band_eV": 1.08, "below_conduction_band_eV": 1.23}, {"charges": "+1/0", "above_valence_band_eV": 1.11, "below_conduction_band_eV": 1.2}]}, "structure": {"cell": {"a": 4.343, "b": 14.02, "c": 10.804}, "sites": [["Ag", "4c", 0, 0.4732, 0.25], ["Ba", "4c", 0, 0.7399, 0.25], ["La", "4a", 0, 0, 0], ["Se", "8f", 0, 0.3567, 0.0588], ["S", "4c", 0, 0.0755, 0.25]], "relaxed_in": "r²SCAN+rVV10", "starting_structure": "a calculated one from the Open Quantum Materials Database"}, "ground_state": {"method": "r²SCAN+rVV10", "program": "our DFT code", "energy_above_hull_meV_per_atom": 0, "magnetic_order": "none"}, "notes_on_the_results": {"notes": ["VASP then ran HSE06 on three of the defect's structures and on the perfect cell, with the atoms held. Those are the states that were stable in r²SCAN or might become so, and the hybrid hasn't tested any other charge. The valence-band top is the perfect cell's highest level, moved by r²SCAN's step from its k-point to the true top, and the gap of 2.3 eV is HSE06's by our DFT code.", "As the Fermi level rises through the gap, the defect's charge goes from +2 to +1, then 0. (+2/+1) lies 1.08 eV above the valence-band top and 1.23 eV below the conduction-band bottom. (+1/0) lies 1.11 eV above the valence-band top and 1.20 eV below the conduction-band bottom. No negative state was found to be stable in the gap.", "Counting from the valence-band top, the study from r²SCAN+rVV10's energies, in the same gap, has (+2/0) at 0.95 eV.", "At a charge of +2, its 2 nearest Ag (at first 2.60 Å away) move about 0.35 Å outwards, its 2 nearest La (at first 2.90 Å away) move about 0.2 Å outwards, and its 2 nearest Ba (at first 3.17 Å away) move about 0.1 Å outwards. At a charge of +1, with one unpaired electron and 54% of the atoms' spin on two Ag and two La, its 2 nearest Ag (at first 2.60 Å away) move by under 0.05 Å on average, its 2 nearest La (at first 2.90 Å away) move about 0.05 Å outwards, and its 2 nearest Ba (at first 3.17 Å away) move about 0.05 Å outwards. At a charge of 0, its 2 nearest Ag (at first 2.60 Å away) move about 0.7 Å inwards, its 2 nearest La (at first 2.90 Å away) move about 0.15 Å outwards, and its 2 nearest Ba (at first 3.17 Å away) move by under 0.05 Å on average.", "Much of the conduction-band bottom lies on La, whose 4f levels r²SCAN+rVV10 misplaces, so the defect's levels are less sure than usual. No run was made at a negative charge, since the search stops where PBEsol shows no level of the defect's own for more electrons, so such a state isn't ruled out.", "The charge +1 is stable by only 0.02 eV, which is within this method's error, so it may not be stable at all."]}, "run_times": {"this_property": ["Our DFT code, r²SCAN single point, 2 runs (12 atoms): 12 s (48 k-points) and 18 s (144 k-points) on 4 vCPUs (AMD EPYC).", "Our DFT code, r²SCAN single point with band energies (12 atoms, 48 k-points, bands at 52 k-points): 10 s on 16 vCPUs (AMD EPYC).", "Our DFT code, r²SCAN single point with band energies, 2 runs (12 atoms, 48 k-points): 13 s (bands at 16 k-points) and 14 s (bands at 8 k-points) on 4 vCPUs (AMD EPYC).", "Our DFT code, HSE06 single point with band energies (12 atoms, 48 k-points, bands at 2 k-points): 4.6 min on 16 vCPUs (Intel Xeon).", "Our DFT code, r²SCAN single point with band energies (12 atoms, 81 k-points, bands at 4 k-points): 21 s on 4 vCPUs (Intel Xeon).", "Our DFT code, r²SCAN DFPT Γ-point phonons, permittivity and Born charges with their ground state (12 atoms, 48 k-points, further k-points of its own for the field's response): 55 s on 16 vCPUs (AMD EPYC).", "pydefect, finite-size charge corrections, 8 runs: 2 to 6 s each on 4 vCPUs, summing to 24 s.", "Its runs, timed or not, include those on the perfect crystal, and the semilocal search for the defect's structures."]}}